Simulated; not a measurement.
{"subject": "A step of wet etching: the Si–N bond of Si(NH₂)₃–NHSiH₃, attacked in water by NH₂OH, by its O, with 3 further water molecules", "context": "The cluster is a free molecule that stands for one site of silicon nitride, with no lattice to hold it. The etchant is met in hydroxylamine strippers. Clusters and etchants are crossed systematically, so this needn't be a workable etch, and one step's rate isn't a film's etch rate.", "cluster_smiles": "N[Si:1](N)(N)[NH:2][SiH3]", "etchant_smiles": "[OH:3]N", "numbered_atoms": "1 is the centre, 2 leaves it, and 3 or an atom like it attacks. Protons on N, O, S and halogens are free to move, so the names are of the starting forms.", "total_charge": 0, "method": {"search": "A learned potential (OrbMol-v2), with a correction for the solvent that we fitted to DFT, searched at random for the complexes, intermediates and saddles, with protons passing directly or by way of the other molecules. It kept only paths on which the named etchant breaks the named bond, though a water may bind the centre too, and which leave the cluster's other bonds whole. So an attack by another of the molecules, on another bond or on a capping group may be faster. Most of that search ran on a quicker network that we taught to copy the potential, which then refined the lowest. All structures are closed shells, so no path by way of radicals, or of the solid's own electrons and holes, was searched.", "structures_and_vibrations": "B3LYP-D4 in PySCF, in a C-PCM continuum of water with SMD's radii (but at least 2 Å for metals), then converged the lowest candidates, followed each saddle downhill to both its ends by relaxations in short steps, and gave the vibrations, by differences of its forces. Its basis is def2-SVP on H to F, and def2-TZVP on heavier atoms without the main groups' f functions, with diffuse functions on N, chalcogens and halogens. Every structure, vibration and energy here is from DFT or beyond. ", "energies": "Final energies are single points by PySCF, in the def2-TZVPD basis with density fitting, in SMD's continuum of water at 25 °C, with SMD18's radii for Br and I and at least 2 Å for each metal. Elements past Kr have def2's scalar-relativistic core potentials, and there is no other relativity, no spin–orbit coupling and no counterpoise correction. The second continuum is C-PCM, with 1.2 times the van der Waals radii (1.32 Å for H, and at least 2.4 Å for metals) and no surface tensions. The values in a vacuum are on the same structures. There most ions with two or more negative charges don't bind their last electrons, which only the basis holds in. CCSD(T) is a composite estimate of its basis limit in a vacuum, with ωB97M-V's solvation energy added: Hartree–Fock in quadruple zeta, MP2's correlation extrapolated from triple and quadruple zeta (both by PySCF), and Psi4's DLPNO-CCSD(T) less its local MP2 in triple zeta, with its normal cut-offs, but for a tight one on pairs and looser ones on triples. The bases are jun-cc-pV(n+d)Z for H, B to F and Al to Cl, cc-pwCVnZ for the d block, and aug-cc-pwCVnZ less its highest diffuse shell for the heavier p block, with core potentials from Cu on. The d block's outer cores and the heavier p block's d shells are correlated, and other cores are frozen. On 14 small reactions of ours, the local approximation was 0.014 eV (0.6% of their mean size) from canonical CCSD(T) on average, and at most 0.04 eV (3%), and bound every complex a little too weakly.", "charges_and_bond_orders": "Charges, Wiberg's bond orders (both in intrinsic atomic orbitals) and frontier levels are ωB97M-V's in SMD. Atoms are numbered by their lines in that point's own structure, and angles are in degrees.", "free_energies": "A free energy adds to each method's energy the zero-point and thermal terms of a rigid rotor and harmonic oscillator, with Grimme's free-rotor entropy for soft modes, at 1 mol/L. Each state is the lowest arrangement that was found for it, with no symmetry number or entropy of conformers, so values are for one bond. Changes of conformer and of hydrogen bonds, the moves of protons away from an intermediate's centre or within the reactants' and products' complexes, and a metal's uptake of water are all taken to be fast.", "barriers_and_rates": "The barrier is the largest rise in free energy along the path, from the separate reactants, their complex, or any intermediate that is reached before that rise's top. B3LYP-D4, with estimated thermal terms, judges which minima off the path are so reached. But where such a minimum seemed deep enough to raise the barrier, and its way in lay within about 30 kJ/mol of that top, ωB97M-V at 25 °C settles it for all methods. Every method's barrier is along the path that is lowest by ωB97M-V, which needn't be its own lowest. Rates are Eyring's, with no tunnelling or recrossing. The continuum is that of pure water at 25 °C at every temperature, which is a rough stand-in for a hot or concentrated bath, and its own entropy is counted in the energy. Bringing molecules together costs a gas's entropy here, so a barrier from the separate reactants probably grows too fast with temperature, by roughly 15 kJ/mol in 100 K, and these rates give no reliable activation energy."}, "known_errors": "These calculations missed their check against measurements, in every method. On 31 measured rates of molecules in water, ωB97M-V's barriers are 13 kJ/mol (17%) off on average, which is over a hundredfold in rate. It orders 49 of 53 clearly different pairs of molecules' rates rightly, but its differences are about as far off as the measured ones are large. Against 19 etch rates of Si, Ge and their compounds, each taken as one site's barrier, it's 27 kJ/mol (30%) off, and orders only 16 of 21 clear pairs rightly, so it doesn't predict selectivities. Its 22 activation energies are 30 kJ/mol (51%) too low on average. No molecule tested an oxidation, fluoride's attack on Si, or any bond of Si or Ge but Si–O, and nothing tested HfO₂, ZrO₂, a low-k film or any III–V compound but AlN. For Si–N bonds, ωB97M-V's barriers are 38 kJ/mol (40%) too low on average against six etch rates of silicon nitride, and they wrongly make it faster than silica in dilute HF. In our own tests, three new searches in place of the one, with an earlier and less thorough way of following them up, moved 102 barriers by 4 kJ/mol (6%) on average, 13 of them by over 10, and by at most 26. Converging and vibrating the structures again in a triple-zeta basis on every atom moved 21 smaller cases' barriers by 1.2 kJ/mol (1.4%) on average, and by at most 4. The forces leave out the grid's response. Adding it, on a finer grid, moved 34 structures' free energies by 0.3 kJ/mol on average (0.4% of a typical barrier), and by at most 3.", "separate_reactants": {"about": "The zero of every level is the cluster alone at 1 mol/L, and the etchant together with its waters at 1 mol/L, each in the continuum.", "cluster": {"centre": "Si2", "centre's_charge": 1.74, "centre's_neighbours": [{"atoms": "Si2–N5", "group": "NH(Si), which leaves", "length_ang": 1.733, "bond_order": 0.74, "charge": -1.2, "hydrogen_bonds_accepted": 0}, {"atoms": "Si2–N1", "group": "NH₂", "length_ang": 1.723, "bond_order": 0.79, "charge": -1.05, "hydrogen_bonds_accepted": 0, "angle_from_the_leaving_atom": 103}, {"atoms": "Si2–N3", "group": "NH₂", "length_ang": 1.719, "bond_order": 0.81, "charge": -1.06, "hydrogen_bonds_accepted": 0, "angle_from_the_leaving_atom": 121}, {"atoms": "Si2–N4", "group": "NH₂", "length_ang": 1.72, "bond_order": 0.81, "charge": -1.05, "hydrogen_bonds_accepted": 0, "angle_from_the_leaving_atom": 104}], "highest_filled_eV": -9.282, "lowest_empty_eV": 0.824}, "etchant_with_its_waters": {"molecules": "H₃NO + 3 H₂O", "highest_filled_eV": -10.059}}, "mechanism": "associative: the centre takes a new group, and the bond breaks afterwards", "lowest_path_found": [{"point": "the reactants' complex", "molecules": "Si₂H₁₀N₄ + H₃NO + 3 H₂O", "free_energy_at_25_C_kJ_per_mol": {"ωB97M-V": 14.9, "PBE0-D3(BJ)": 7.9, "r²SCAN-D4": 9.0, "LC-ωPBE-D3(BJ)": 11.9, "ωB97M-V in C-PCM": 30.1}, "energy_without_thermal_terms_by_ωB97M-V_kJ_per_mol": -47.5, "centre": "Si2", "centre's_charge": 1.75, "centre's_neighbours": [{"atoms": "Si2–N5", "group": "NH(Si), which leaves", "length_ang": 1.718, "bond_order": 0.78, "charge": -1.19, "hydrogen_bonds_accepted": 0}, {"atoms": "Si2–N1", "group": "NH₂", "length_ang": 1.734, "bond_order": 0.78, "charge": -1.01, "hydrogen_bonds_accepted": 1, "angle_from_the_leaving_atom": 105}, {"atoms": "Si2–N3", "group": "NH₂", "length_ang": 1.726, "bond_order": 0.8, "charge": -1.02, "hydrogen_bonds_accepted": 1, "angle_from_the_leaving_atom": 106}, {"atoms": "Si2–N4", "group": "NH₂", "length_ang": 1.74, "bond_order": 0.75, "charge": -1.01, "hydrogen_bonds_accepted": 1, "angle_from_the_leaving_atom": 116}]}, {"point": "saddle 1", "what": "Between the two ends of its descents, Si2–O7 forms and H13 moves from N8 to N1.", "unstable_mode_per_cm": "63i", "that_mode_mostly_changes": ["Si2–O7"], "free_energy_at_25_C_kJ_per_mol": {"ωB97M-V": 71.0, "PBE0-D3(BJ)": 63.6, "r²SCAN-D4": 57.5, "LC-ωPBE-D3(BJ)": 66.6, "ωB97M-V in C-PCM": 88.1}, "energy_without_thermal_terms_by_ωB97M-V_kJ_per_mol": 13.0, "centre": "Si2", "centre's_charge": 1.75, "centre's_neighbours": [{"atoms": "Si2–N5", "group": "NH(Si), which leaves", "length_ang": 1.704, "bond_order": 0.82, "charge": -1.18, "hydrogen_bonds_accepted": 0}, {"atoms": "Si2–N1", "group": "NH₃", "length_ang": 1.841, "bond_order": 0.55, "charge": -0.8, "hydrogen_bonds_accepted": 0, "angle_from_the_leaving_atom": 108}, {"atoms": "Si2–N3", "group": "NH₂", "length_ang": 1.718, "bond_order": 0.8, "charge": -1.0, "hydrogen_bonds_accepted": 1, "angle_from_the_leaving_atom": 123}, {"atoms": "Si2–N4", "group": "NH₂", "length_ang": 1.715, "bond_order": 0.82, "charge": -1.04, "hydrogen_bonds_accepted": 0, "angle_from_the_leaving_atom": 104}, {"atoms": "Si2–O7", "group": "O(N)", "length_ang": 2.686, "bond_order": 0.11, "charge": -0.67, "hydrogen_bonds_accepted": 2, "angle_from_the_leaving_atom": 76}], "other_changing_bonds": [{"atoms": "N1–H13", "length_ang": 1.08, "bond_order": 0.7}]}, {"point": "intermediate 1", "what": "an adduct", "molecules": "Si₂H₁₃N₅O + 3 H₂O", "free_energy_at_25_C_kJ_per_mol": {"ωB97M-V": 0.8, "PBE0-D3(BJ)": 0.8, "r²SCAN-D4": -5.7, "LC-ωPBE-D3(BJ)": -2.5, "ωB97M-V in C-PCM": 19.6}, "energy_without_thermal_terms_by_ωB97M-V_kJ_per_mol": -66.5, "centre": "Si2", "centre's_charge": 1.72, "centre's_neighbours": [{"atoms": "Si2–N5", "group": "NH(Si), which leaves", "length_ang": 1.742, "bond_order": 0.75, "charge": -1.18, "hydrogen_bonds_accepted": 0}, {"atoms": "Si2–N1", "group": "NH₃", "length_ang": 2.083, "bond_order": 0.37, "charge": -0.77, "hydrogen_bonds_accepted": 0, "angle_from_the_leaving_atom": 88}, {"atoms": "Si2–N3", "group": "NH₂", "length_ang": 1.756, "bond_order": 0.74, "charge": -1.0, "hydrogen_bonds_accepted": 1, "angle_from_the_leaving_atom": 121}, {"atoms": "Si2–N4", "group": "NH₂", "length_ang": 1.758, "bond_order": 0.73, "charge": -0.99, "hydrogen_bonds_accepted": 1, "angle_from_the_leaving_atom": 118}, {"atoms": "Si2–O7", "group": "O(N)", "length_ang": 1.766, "bond_order": 0.55, "charge": -0.67, "hydrogen_bonds_accepted": 0, "angle_from_the_leaving_atom": 95}]}, {"point": "saddle 2", "what": "Between the two ends of its descents, H30 moves from O11 to N5.", "unstable_mode_per_cm": "233i", "that_mode_mostly_changes": ["O11–H30", "N5–H30"], "free_energy_at_25_C_kJ_per_mol": {"ωB97M-V": 49.7, "PBE0-D3(BJ)": 42.6, "r²SCAN-D4": 34.4, "LC-ωPBE-D3(BJ)": 41.0, "ωB97M-V in C-PCM": 69.4}, "energy_without_thermal_terms_by_ωB97M-V_kJ_per_mol": -14.1, "note": "By ωB97M-V, with the thermal terms, it lies under a neighbouring minimum, and so is no barrier from that side.", "centre": "Si2", "centre's_charge": 1.72, "centre's_neighbours": [{"atoms": "Si2–N5", "group": "NH₂(Si), which leaves", "length_ang": 1.842, "bond_order": 0.56, "charge": -1.02, "hydrogen_bonds_accepted": 0}, {"atoms": "Si2–N1", "group": "NH₂", "length_ang": 1.714, "bond_order": 0.83, "charge": -1.03, "hydrogen_bonds_accepted": 0, "angle_from_the_leaving_atom": 115}, {"atoms": "Si2–N3", "group": "NH₃", "length_ang": 2.031, "bond_order": 0.4, "charge": -0.76, "hydrogen_bonds_accepted": 0, "angle_from_the_leaving_atom": 87}, {"atoms": "Si2–N4", "group": "NH₂", "length_ang": 1.738, "bond_order": 0.79, "charge": -1.0, "hydrogen_bonds_accepted": 1, "angle_from_the_leaving_atom": 114}, {"atoms": "Si2–O7", "group": "O(N)", "length_ang": 1.756, "bond_order": 0.57, "charge": -0.69, "hydrogen_bonds_accepted": 0, "angle_from_the_leaving_atom": 92}], "other_changing_bonds": [{"atoms": "N5–H30", "length_ang": 1.161, "bond_order": 0.57}, {"atoms": "O11–H30", "length_ang": 1.399, "bond_order": 0.28}]}, {"point": "intermediate 2", "what": "an adduct", "molecules": "Si₂H₁₄N₅O⁺ + OH⁻ + 2 H₂O", "free_energy_at_25_C_kJ_per_mol": {"ωB97M-V": 54.8, "PBE0-D3(BJ)": 49.4, "r²SCAN-D4": 41.1, "LC-ωPBE-D3(BJ)": 47.5, "ωB97M-V in C-PCM": 72.1}, "energy_without_thermal_terms_by_ωB97M-V_kJ_per_mol": -13.9, "centre": "Si2", "centre's_charge": 1.72, "centre's_neighbours": [{"atoms": "Si2–N5", "group": "NH₂(Si), which leaves", "length_ang": 1.852, "bond_order": 0.54, "charge": -1.0, "hydrogen_bonds_accepted": 0}, {"atoms": "Si2–N1", "group": "NH₂", "length_ang": 1.712, "bond_order": 0.83, "charge": -1.03, "hydrogen_bonds_accepted": 0, "angle_from_the_leaving_atom": 115}, {"atoms": "Si2–N3", "group": "NH₃", "length_ang": 2.019, "bond_order": 0.41, "charge": -0.76, "hydrogen_bonds_accepted": 0, "angle_from_the_leaving_atom": 87}, {"atoms": "Si2–N4", "group": "NH₂", "length_ang": 1.736, "bond_order": 0.8, "charge": -1.0, "hydrogen_bonds_accepted": 1, "angle_from_the_leaving_atom": 114}, {"atoms": "Si2–O7", "group": "O(N)", "length_ang": 1.757, "bond_order": 0.57, "charge": -0.69, "hydrogen_bonds_accepted": 0, "angle_from_the_leaving_atom": 91}]}, {"point": "saddle 3", "what": "Between the two ends of its descents, Si2–N5 breaks and H14 moves from N3 to O10.", "unstable_mode_per_cm": "929i", "that_mode_mostly_changes": ["O10–H14", "N3–H14"], "free_energy_at_25_C_kJ_per_mol": {"ωB97M-V": 60.5, "PBE0-D3(BJ)": 56.2, "r²SCAN-D4": 46.9, "LC-ωPBE-D3(BJ)": 55.2, "ωB97M-V in C-PCM": 78.7}, "energy_without_thermal_terms_by_ωB97M-V_kJ_per_mol": 2.2, "centre": "Si2", "centre's_charge": 1.71, "centre's_neighbours": [{"atoms": "Si2–N5", "group": "NH₂(Si), which leaves", "length_ang": 2.071, "bond_order": 0.37, "charge": -0.93, "hydrogen_bonds_accepted": 0}, {"atoms": "Si2–N1", "group": "NH₂", "length_ang": 1.742, "bond_order": 0.77, "charge": -1.01, "hydrogen_bonds_accepted": 1, "angle_from_the_leaving_atom": 88}, {"atoms": "Si2–N3", "group": "NH₃", "length_ang": 1.865, "bond_order": 0.57, "charge": -0.86, "hydrogen_bonds_accepted": 0, "angle_from_the_leaving_atom": 174}, {"atoms": "Si2–N4", "group": "NH₂", "length_ang": 1.717, "bond_order": 0.83, "charge": -1.03, "hydrogen_bonds_accepted": 0, "angle_from_the_leaving_atom": 88}, {"atoms": "Si2–O7", "group": "O(N)", "length_ang": 1.712, "bond_order": 0.61, "charge": -0.64, "hydrogen_bonds_accepted": 0, "angle_from_the_leaving_atom": 80}], "other_changing_bonds": [{"atoms": "N3–H14", "length_ang": 1.24, "bond_order": 0.49}, {"atoms": "O10–H14", "length_ang": 1.283, "bond_order": 0.38}], "other_imaginary_modes_counted_as_real_per_cm": ["13i"]}, {"point": "the products' complex", "molecules": "SiH₁₀N₄O₂ + SiH₅N + 2 H₂O", "free_energy_at_25_C_kJ_per_mol": {"ωB97M-V": -24.9, "PBE0-D3(BJ)": -24.9, "r²SCAN-D4": -34.9, "LC-ωPBE-D3(BJ)": -24.1, "ωB97M-V in C-PCM": -11.2}, "energy_without_thermal_terms_by_ωB97M-V_kJ_per_mol": -99.8, "centre": "Si2", "centre's_charge": 1.76, "centre's_neighbours": [{"atoms": "Si2–N5", "group": "NH₂(Si), which leaves", "length_ang": 4.033, "bond_order": 0, "charge": -1.02, "hydrogen_bonds_accepted": 1}, {"atoms": "Si2–N1", "group": "NH₂", "length_ang": 1.748, "bond_order": 0.75, "charge": -1.01, "hydrogen_bonds_accepted": 1}, {"atoms": "Si2–N3", "group": "NH₃", "length_ang": 2.026, "bond_order": 0.39, "charge": -0.77, "hydrogen_bonds_accepted": 0}, {"atoms": "Si2–N4", "group": "NH₂", "length_ang": 1.753, "bond_order": 0.74, "charge": -1.01, "hydrogen_bonds_accepted": 1}, {"atoms": "Si2–O7", "group": "O(N)", "length_ang": 1.775, "bond_order": 0.54, "charge": -0.66, "hydrogen_bonds_accepted": 1}, {"atoms": "Si2–O9", "group": "OH", "length_ang": 1.682, "bond_order": 0.7, "charge": -0.94, "hydrogen_bonds_accepted": 0}]}], "barrier": {"at_25_C_kJ_per_mol": {"ωB97M-V": 71.0, "PBE0-D3(BJ)": 63.6, "r²SCAN-D4": 57.5, "LC-ωPBE-D3(BJ)": 66.6, "ωB97M-V in C-PCM": 88.1}, "range_over_the_methods_kJ_per_mol": 30.6, "that_range_as_percent_of_ωB97M-V's_barrier": 43, "by_ωB97M-V_it_runs": "from the separate reactants to saddle 1", "its_parts_by_ωB97M-V_kJ_per_mol": {"energy_in_a_vacuum": 83.7, "the_continuum": -70.7, "zero_point_energy": 6.2, "thermal_enthalpy": -0.8, "minus_T_times_entropy": 52.6}, "the_same_rise_by_the_structures'_B3LYP-D4_kJ_per_mol": 69.1}, "rates": [{"celsius": 25, "barrier_by_ωB97M-V_kJ_per_mol": 71.0, "log10_of_the_rate_per_second_with_1_mol_per_L_of_etchant": {"ωB97M-V": 0.4, "PBE0-D3(BJ)": 1.6, "r²SCAN-D4": 2.7, "LC-ωPBE-D3(BJ)": 1.1, "ωB97M-V in C-PCM": -2.6}, "log10_of_the_dilute_rate_constant_from_the_separate_reactants_by_ωB97M-V_L_per_mol_s": 0.4}, {"celsius": 80, "barrier_by_ωB97M-V_kJ_per_mol": 81.4, "log10_of_the_rate_per_second_with_1_mol_per_L_of_etchant": {"ωB97M-V": 0.8, "PBE0-D3(BJ)": 1.9, "r²SCAN-D4": 2.8, "LC-ωPBE-D3(BJ)": 1.5, "ωB97M-V in C-PCM": -1.7}}], "other_minima": [{"point": "intermediate 3", "what": "an adduct", "molecules": "Si₂H₁₂N₄O + H₃NO + 2 H₂O", "free_energy_at_25_C_kJ_per_mol": {"ωB97M-V": 0.8, "PBE0-D3(BJ)": -2.5, "r²SCAN-D4": -12.0, "LC-ωPBE-D3(BJ)": -4.2, "ωB97M-V in C-PCM": 22.1}, "energy_without_thermal_terms_by_ωB97M-V_kJ_per_mol": -77.9, "centre": "Si2", "centre's_charge": 1.71, "centre's_neighbours": [{"atoms": "Si2–N5", "group": "NH(Si), which leaves", "length_ang": 1.775, "bond_order": 0.66, "charge": -1.18, "hydrogen_bonds_accepted": 1}, {"atoms": "Si2–N1", "group": "NH₃", "length_ang": 2.025, "bond_order": 0.39, "charge": -0.75, "hydrogen_bonds_accepted": 0, "angle_from_the_leaving_atom": 90}, {"atoms": "Si2–N3", "group": "NH₃", "length_ang": 2.031, "bond_order": 0.39, "charge": -0.76, "hydrogen_bonds_accepted": 0, "angle_from_the_leaving_atom": 90}, {"atoms": "Si2–N4", "group": "NH₂", "length_ang": 1.726, "bond_order": 0.81, "charge": -1.04, "hydrogen_bonds_accepted": 0, "angle_from_the_leaving_atom": 117}, {"atoms": "Si2–O9", "group": "O", "length_ang": 1.606, "bond_order": 0.92, "charge": -1.08, "hydrogen_bonds_accepted": 2, "angle_from_the_leaving_atom": 116}]}], "ways_into_side_wells": [{"from": "the reactants' complex", "to": "an adduct", "point": "saddle 4", "what": "Between the two ends of its descents, Si2–O9 forms.", "unstable_mode_per_cm": "122i", "that_mode_mostly_changes": ["Si2–O9"], "free_energy_at_25_C_kJ_per_mol": {"ωB97M-V": 75.6, "PBE0-D3(BJ)": 71.9, "r²SCAN-D4": 65.0, "LC-ωPBE-D3(BJ)": 72.7, "ωB97M-V in C-PCM": 85.8}, "energy_without_thermal_terms_by_ωB97M-V_kJ_per_mol": 17.5, "centre": "Si2", "centre's_charge": 1.74, "centre's_neighbours": [{"atoms": "Si2–N5", "group": "NH(Si), which leaves", "length_ang": 1.715, "bond_order": 0.79, "charge": -1.18, "hydrogen_bonds_accepted": 0}, {"atoms": "Si2–N1", "group": "NH₂", "length_ang": 1.729, "bond_order": 0.79, "charge": -1.05, "hydrogen_bonds_accepted": 0, "angle_from_the_leaving_atom": 102}, {"atoms": "Si2–N3", "group": "NH₃", "length_ang": 1.851, "bond_order": 0.54, "charge": -0.79, "hydrogen_bonds_accepted": 0, "angle_from_the_leaving_atom": 108}, {"atoms": "Si2–N4", "group": "NH₂", "length_ang": 1.702, "bond_order": 0.86, "charge": -1.03, "hydrogen_bonds_accepted": 0, "angle_from_the_leaving_atom": 128}, {"atoms": "Si2–O9", "group": "OH", "length_ang": 2.545, "bond_order": 0.15, "charge": -0.91, "hydrogen_bonds_accepted": 2, "angle_from_the_leaving_atom": 80}]}], "net_reaction": {"about": "That bond's reaction with the neutral reagent, between separate molecules in the continuum with no explicit water, each at 1 mol/L but for water, which is pure. Against eight measured equilibria, ωB97M-V's net reactions are 28 kJ/mol (109%) too favourable for the four in which HF replaces a borate's OH, and 6 (47%) off on average for the rest.", "smiles": "NO + N[Si](N)(N)N[SiH3] >> NO[Si](N)(N)N + N[SiH3]", "free_energy_at_25_C_kJ_per_mol": {"ωB97M-V": -27.7, "PBE0-D3(BJ)": -22.9, "r²SCAN-D4": -29.2, "LC-ωPBE-D3(BJ)": -22.6, "CCSD(T)": -26.0, "ωB97M-V in C-PCM": -28.1}, "energy_without_thermal_terms_by_ωB97M-V_kJ_per_mol": -19.6}, "other_saddles_or_held_points": {"about": "These are the structures' own B3LYP-D4 energies, with no thermal terms, above the reactants' complex. None is on the paths above.", "list": [{"between": ["intermediate 3", "an adduct"], "is_a_saddle": true, "energy_kJ_per_mol": 2.3, "changing_bonds_ang": ["N–H 1.29", "O–H 1.21"]}, {"between": ["an adduct", "an adduct"], "is_a_saddle": true, "energy_kJ_per_mol": 2.9, "changing_bonds_ang": ["N–H 1.31", "O–H 1.20"]}, {"between": ["the products' complex", "an adduct"], "is_a_saddle": true, "energy_kJ_per_mol": 33.8, "changing_bonds_ang": ["Si–N 2.47"]}, {"between": ["intermediate 1", "a side reaction's product"], "is_a_saddle": true, "energy_kJ_per_mol": 49.9, "changing_bonds_ang": ["Si–O 2.85", "N–H 1.25", "Si–O 1.98", "N–H 1.34"]}, {"between": ["the reactants' complex", "an adduct"], "is_a_saddle": true, "energy_kJ_per_mol": 54.4, "changing_bonds_ang": ["Si–O 2.42"]}, {"between": ["the products' complex", "intermediate 1"], "is_a_saddle": true, "energy_kJ_per_mol": 76.7, "changing_bonds_ang": ["Si–N 1.98", "N–H 1.18", "O–H 1.37"]}, {"between": ["an adduct", "an adduct"], "is_a_saddle": true, "energy_kJ_per_mol": 79.9, "changing_bonds_ang": ["N–H 1.29", "N–H 1.30"]}]}, "starts_in_the_search": 9907, "series": ["Si–NHSiH₃, with NH₂ or OH on the centre, in which what changes is the number of OH groups on the centre", "Si–NHSiH₃, with NH₂ or F on the centre, in which what changes is the number of F groups on the centre", "Si–NHSiH₃, with NH₂ or H on the centre, in which what changes is the number of H groups on the centre", "Si–NHSiH₃, with NH₂ or CH₃ on the centre, in which what changes is the number of CH₃ groups on the centre", "Si–NHSiH₃, with NH₂ or SiH₃ on the centre, in which what changes is the number of SiH₃ groups on the centre", "Si–NHSiH₃, with NH₂ or OSiH₃ on the centre, in which what changes is the number of OSiH₃ groups on the centre", "Si(NH₂)–NHSiH₃, with NH₂ or NHSiH₃ on the centre, in which what changes is the number of NHSiH₃ groups on the centre", "Si(NH₂)₃ bound to N, in which what changes is the group that leaves", "Si(NH₂)₃ bound to SiH₃ through a bridge, in which what changes is the bridge", "Si(NH₂)₃–NHSiH₃ with each etchant"], "structures_ang": {"the separate cluster": ["N -0.501 1.489 0.628", "Si 0.413 0.029 0.599", "N 2.025 0.571 0.354", "N 0.536 -1.035 1.945", "N -0.399 -0.903 -0.616", "Si -1.293 -0.331 -1.976", "H -0.137 2.301 1.121", "H -1.515 1.454 0.710", "H 2.795 -0.093 0.399", "H 2.219 1.297 -0.332", "H -0.263 -1.604 2.216", "H 1.068 -0.753 2.766", "H -0.229 -1.908 -0.598", "H -1.598 -1.494 -2.849", "H -0.539 0.672 -2.774", "H -2.581 0.309 -1.592"], "the reactants' complex": ["N -2.640 0.340 -0.181", "Si -0.985 0.853 -0.129", "N -0.530 2.511 0.018", "N -0.347 0.361 -1.671", "N -0.315 0.065 1.243", "Si 0.705 0.566 2.543", "O 1.693 -1.418 -1.221", "N 2.704 -0.623 -0.597", "O 0.092 -3.115 0.397", "O 2.369 2.212 -0.483", "O -2.486 -2.476 -0.504", "H -3.178 0.431 0.681", "H -3.210 0.669 -0.962", "H -0.669 2.982 0.912", "H -0.814 3.138 -0.735", "H 0.151 1.068 -2.213", "H -0.972 -0.152 -2.293", "H -0.498 -0.942 1.251", "H 2.140 0.230 2.340", "H 0.596 2.033 2.721", "H 0.275 -0.112 3.794", "H 0.945 -0.773 -1.406", "H 3.575 -0.865 -1.079", "H 2.801 -0.983 0.358", "H -0.803 -2.901 0.050", "H 0.700 -2.551 -0.127", "H 1.418 2.374 -0.293", "H 2.456 1.226 -0.541", "H -2.583 -1.488 -0.424", "H -2.591 -2.660 -1.450"], "saddle 1": ["N 0.694 -0.709 2.130", "Si 0.598 0.631 0.870", "N 1.822 0.388 -0.311", "N 1.060 2.100 1.625", "N -1.039 0.872 0.464", "Si -1.859 2.374 0.198", "O -0.116 -1.680 -0.297", "N 0.604 -2.719 0.357", "O 0.909 1.324 -2.829", "O -2.655 -2.011 0.027", "O 0.103 -1.469 -2.900", "H 0.036 -1.587 -1.899", "H 0.782 -1.669 1.643", "H 2.719 0.848 -0.151", "H 1.960 -0.555 -0.667", "H 0.500 2.496 2.377", "H 2.042 2.334 1.753", "H 1.499 -0.592 2.755", "H -1.200 3.206 -0.844", "H -3.234 2.047 -0.254", "H -1.946 3.199 1.431", "H -1.566 0.038 0.205", "H 1.391 -2.995 -0.242", "H 0.000 -3.547 0.419", "H 0.164 1.929 -2.690", "H 1.220 1.092 -1.915", "H -0.141 -0.739 2.727", "H -1.650 -1.925 -0.122", "H 0.330 -0.524 -3.006", "H -3.027 -2.158 -0.855"], "intermediate 1": ["N 0.922 0.595 -2.018", "Si 0.196 0.522 -0.067", "N 0.832 2.151 0.098", "N 1.280 -0.851 0.118", "N -1.383 0.229 -0.741", "Si -2.880 0.646 0.004", "O -0.373 0.594 1.603", "N -0.691 -0.631 2.268", "O 3.578 1.870 0.611", "O -1.514 -3.029 1.026", "O 0.231 -3.047 -1.217", "H 1.926 0.792 -2.061", "H 0.460 1.321 -2.574", "H 0.799 2.763 -0.716", "H 0.488 2.667 0.906", "H 1.426 -1.182 1.070", "H 3.949 2.765 0.593", "H 2.193 -0.774 -0.328", "H -2.916 2.051 0.495", "H -3.261 -0.217 1.151", "H -3.940 0.502 -1.031", "H -1.462 -0.013 -1.727", "H -1.517 -0.415 2.834", "H 0.062 -0.783 2.948", "H 0.620 -2.237 -0.770", "H 2.604 1.996 0.431", "H -1.202 -2.163 1.401", "H -0.981 -3.134 0.210", "H -0.225 -2.703 -2.000", "H 0.778 -0.288 -2.517"], "saddle 2": ["N 0.679 -0.760 2.405", "Si 0.252 0.373 1.191", "N 1.771 -0.372 0.067", "N 0.893 1.949 0.842", "N -0.885 -0.268 -0.109", "Si -1.494 -1.931 0.106", "O -1.088 0.964 2.160", "N -2.096 1.685 1.443", "O 0.223 2.559 -1.941", "O 1.433 -2.289 -2.761", "O -0.001 -0.076 -2.503", "H 0.202 -0.760 3.302", "H 1.562 -1.258 2.443", "H 1.790 0.034 -0.873", "H 1.729 -1.387 -0.063", "H 1.876 2.074 0.608", "H 0.145 1.611 -2.240", "H -1.683 0.395 -0.054", "H -0.340 -2.851 0.016", "H -2.441 -2.195 -1.001", "H -2.184 -2.063 1.406", "H 2.684 -0.177 0.490", "H -1.886 2.682 1.563", "H -2.959 1.522 1.969", "H 0.388 2.462 -0.975", "H 0.587 2.714 1.441", "H 0.878 -1.454 -2.658", "H 1.218 -2.826 -1.984", "H -0.762 -0.178 -3.092", "H -0.492 -0.177 -1.197"], "intermediate 2": ["N 0.736 -0.794 2.352", "Si 0.285 0.373 1.184", "N 1.801 -0.285 0.023", "N 0.873 1.978 0.882", "N -0.867 -0.251 -0.125", "Si -1.510 -1.907 0.114", "O -1.068 0.896 2.175", "N -2.097 1.616 1.487", "O 0.230 2.534 -1.949", "O 1.471 -2.263 -2.333", "O 0.048 -0.074 -2.574", "H 0.257 -0.851 3.246", "H 1.614 -1.302 2.354", "H 1.900 0.285 -0.823", "H 1.708 -1.250 -0.316", "H 1.848 2.146 0.643", "H 0.165 1.582 -2.250", "H -1.658 0.422 -0.056", "H -0.381 -2.855 0.088", "H -2.432 -2.173 -1.014", "H -2.239 -1.965 1.396", "H 2.698 -0.232 0.514", "H -1.913 2.613 1.643", "H -2.954 1.410 2.006", "H 0.375 2.452 -0.980", "H 0.538 2.720 1.493", "H 0.892 -1.444 -2.479", "H 0.856 -3.010 -2.337", "H -0.685 -0.200 -3.194", "H -0.492 -0.169 -1.168"], "saddle 3": ["N -0.812 2.029 -0.416", "Si 0.163 0.771 0.292", "N -1.271 0.066 1.255", "N 1.204 0.951 1.645", "N 1.717 1.409 -0.919", "Si 2.895 0.106 -1.314", "O 0.353 -0.607 -0.706", "N -0.019 -1.909 -0.250", "O 0.499 -2.549 2.410", "O -2.949 -1.066 -0.248", "O -2.469 0.568 -2.326", "H -1.646 2.320 0.093", "H -0.367 2.853 -0.815", "H -2.136 -0.465 0.542", "H -0.978 -0.655 1.920", "H 0.882 0.770 2.591", "H -0.057 -3.320 2.599", "H 1.309 1.757 -1.795", "H 4.187 0.784 -1.598", "H 2.450 -0.597 -2.530", "H 3.082 -0.790 -0.160", "H -1.733 0.786 1.816", "H -1.007 -2.031 -0.505", "H 0.512 -2.537 -0.860", "H -2.738 -0.079 -1.613", "H 2.105 1.418 1.638", "H 0.326 -2.343 1.448", "H -3.833 -1.014 0.142", "H -1.843 1.147 -1.834", "H 2.176 2.228 -0.504"], "the products' complex": ["N -0.619 -1.363 1.255", "Si 0.612 -1.477 0.019", "N 1.802 -2.384 1.385", "N 1.837 -0.228 -0.096", "N -1.000 2.155 -0.670", "Si -2.492 2.693 -1.364", "O -0.499 -0.695 -1.124", "N -0.241 -0.970 -2.504", "O 0.829 -2.863 -0.908", "O 1.777 1.507 2.158", "O -1.040 1.354 2.066", "H -0.890 0.396 1.855", "H 0.806 1.584 2.285", "H 2.728 -2.599 1.002", "H 1.956 -1.820 2.226", "H -0.186 2.759 -0.792", "H 1.742 0.418 -0.877", "H -0.739 1.178 -0.878", "H -3.539 1.709 -0.995", "H -2.832 4.025 -0.802", "H -2.492 2.820 -2.850", "H 2.816 -0.498 -0.012", "H 0.276 -0.165 -2.874", "H 1.408 -3.277 1.694", "H 0.512 -2.653 -1.813", "H -1.159 -0.938 -2.956", "H 1.832 0.902 1.373", "H -1.578 -1.428 0.918", "H -1.095 1.762 1.165", "H -0.531 -1.905 2.112"], "intermediate 3": ["N 0.619 0.061 -1.702", "Si -0.829 -0.541 -0.420", "N -2.395 -1.113 0.739", "N -1.812 -0.867 -1.802", "N -0.910 1.097 0.258", "Si -1.518 2.490 -0.568", "O 2.654 -1.888 -0.042", "N 3.305 -0.674 0.328", "O 0.154 -1.562 0.336", "O 0.577 -0.846 2.866", "O 1.782 1.457 1.385", "H 1.012 -0.742 -2.201", "H 1.394 0.491 -1.192", "H -3.261 -0.592 0.574", "H -2.166 -1.004 1.731", "H -2.719 -1.322 -1.749", "H -1.464 -0.853 -2.755", "H -1.197 1.096 1.240", "H -0.841 2.614 -1.883", "H -2.985 2.459 -0.824", "H -1.234 3.703 0.242", "H 2.301 0.709 0.983", "H 0.327 0.736 -2.414", "H -2.610 -2.106 0.607", "H 1.023 0.003 2.694", "H 3.879 -0.402 -0.476", "H 0.904 1.412 0.942", "H 3.972 -0.920 1.067", "H 1.649 -1.721 0.099", "H 0.389 -1.173 1.936"], "saddle 4": ["N 1.346 2.281 -1.157", "Si 0.703 0.688 -0.956", "N 1.758 -0.095 0.348", "N 1.037 -0.018 -2.468", "N -0.834 1.022 -0.272", "Si -1.708 2.512 -0.272", "O -0.960 -1.782 1.791", "N 0.023 -0.985 2.454", "O -0.147 -1.680 -0.574", "O 2.120 -2.915 -0.719", "O -3.435 -0.650 1.975", "H -0.659 -1.780 0.780", "H 2.179 2.416 -1.727", "H 2.501 0.537 0.664", "H 2.205 -0.962 0.008", "H 1.156 0.582 -3.281", "H 0.713 -0.947 -2.711", "H -1.348 0.211 0.066", "H -1.000 3.590 0.467", "H -3.003 2.248 0.410", "H -1.995 3.030 -1.636", "H -2.528 -1.036 1.880", "H 1.361 2.929 -0.373", "H 1.186 -0.379 1.193", "H -3.376 0.230 1.574", "H -0.484 -0.227 2.922", "H 2.440 -2.863 -1.631", "H 0.410 -1.569 3.202", "H -0.845 -1.876 -1.214", "H 1.185 -2.512 -0.742"]}, "run_times": ["search by a learned potential (OrbMol-v2) plus a model of solvation (30 atoms): 786 s on 32 vCPUs (AMD EPYC).", "convergence of saddles, with the descents to their ends, by B3LYP-D4 in C-PCM water, in PySCF, 18 runs (30 atoms): 75 to 1,740 s each on 8 vCPUs (AMD EPYC).", "relaxation of the lowest candidates by B3LYP-D4 in C-PCM water, in PySCF, 6 runs (30 atoms): 58 to 568 s each on 8 vCPUs (AMD EPYC, Intel Xeon).", "vibrations by B3LYP-D4 in C-PCM water, in PySCF, 9 runs (30 atoms): 549 to 735 s each on 32 vCPUs (AMD EPYC, Intel Xeon).", "def2-TZVPD single points in PySCF, in four functionals in SMD water, and in ωB97M-V also in C-PCM and a vacuum, 20 runs (5 to 30 atoms): 28 to 1,542 s each on 4 vCPUs (AMD EPYC, Intel Xeon).", "search by a learned potential (OrbMol-v2) plus a model of solvation, 5 runs (5 to 16 atoms): 11 to 363 s each on 16 vCPUs (AMD EPYC, Intel Xeon).", "relaxation of the lowest candidates by B3LYP-D4 in C-PCM water, in PySCF, 7 runs (5 to 16 atoms): 19 to 211 s each on 4 vCPUs (AMD EPYC, Intel Xeon).", "vibrations by B3LYP-D4 in C-PCM water, in PySCF (16 atoms): 174 s on 16 vCPUs (Intel Xeon).", "vibrations by B3LYP-D4 in C-PCM water, in PySCF, 6 runs (5 to 14 atoms): 11 to 307 s each on 4 vCPUs (AMD EPYC, Intel Xeon).", "search by a learned potential (OrbMol-v2) plus a model of solvation, 2 runs (5 to 7 atoms): 22 to 72 s each on 4 vCPUs (AMD EPYC)."]}